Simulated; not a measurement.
{"formula": "Y5CoSe4", "space_group": "I4/m", "property": "orbital make-up of the electronic states", "method": {"name": "r²SCAN, with Löwdin's projections of the states", "program": "our DFT code", "known_error": "In our tests on 61 crystals, our DFT code and VASP agreed within 0.05 eV on a centre and 1 point on a share nine times in ten, but another choice of orbitals often changes a share by 10 to 60% of itself, and typically moves a centre by 0.1 eV, or by 0.3 for an early metal's d and 0.7 for a metal's p."}, "notes": ["Our DFT code projects the states on free atoms' orbitals, made orthogonal by Löwdin's method, and our own script averages over energy, so counts and shares are approximate.", "A shell's centre is the mean energy of the middle 80% of its filled states, over all its element's atoms, and its marks are the means around their 10% and 90% points. Its count includes its share of the bonds, so a formally empty shell has one too.", "Energies are from the Fermi level, and states are counted down to −12 eV, or −17 for Y 4d and Se 4p. A shell may have gaps between its marks, so its centre is a mean and needn't be a level. Weight in a distant band can pull a mark far out, and the centre too.", "Densities of states are of both spins, and are converged to about 5%, except beside narrow peaks and in dips. Those at the Fermi level are averaged over about 0.1 eV, so beside a steep edge they take in its tail.", "The rest of the states lies in shells that aren't named, such as most elements' outer s, or in no orbital, as between the atoms. Most metals' empty p shells aren't projected on, so their neighbours' counts and shares take in part of that weight.", "The d shell of Y is wide enough to take in part of the neighbours' states, so its weight in the filled states and at the Fermi level can be too high.", "These states are calculated without spin–orbit coupling, which would split Se 4p.", "The remaining notes are on the crystal's structure and ground state.", "r²SCAN can give a metal moments that are too large, or that the real one lacks, and can choose the wrong order."], "caution": "The crystal's structure or ground state is in some doubt; see the notes after the results.", "structure": {"cell": {"a": 9.137, "c": 5.81}, "sites": [["Y", "2a", 0, 0, 0], ["Y", "8h", 0.2308, 0.4099, 0], ["Co", "2b", 0, 0, 0.5], ["Se", "8h", 0.0938, 0.6939, 0]], "relaxed_in": "r²SCAN", "starting_structure": "a calculated one from the Alexandria database"}, "values": {"filled_shells": {"Y 4d": {"electrons_per_atom": 2.1, "centre_eV": -2.83, "lower_mark_eV": null, "upper_mark_eV": -0.4}, "Co 3d": {"electrons_per_atom": 7.9, "centre_eV": -1.76, "lower_mark_eV": -2.3, "upper_mark_eV": -1.1}, "Se 4p": {"electrons_per_atom": 4.7, "centre_eV": -4.48, "lower_mark_eV": -5.6, "upper_mark_eV": -3.4}}, "states_at_the_fermi_level_per_eV_per_atom": 0.13, "mean_states_per_eV_per_atom_in_ranges_from_the_fermi_level": {"−1.5 to 0 eV": 0.47, "−0.3 to 0 eV": 0.33, "0 to 0.3 eV": 0.15, "0 to 1.5 eV": 0.42}, "shares_at_the_fermi_level_percent": {"Y 4d": 72, "Co 3d": 8, "Se 4p": 6, "the rest": 15}, "states_at_the_fermi_level_per_eV_per_atom_of_its_element": {"Y 4d": 0.18, "Co 3d": 0.097, "Se 4p": 0.018}}, "ground_state": {"method": "r²SCAN", "program": "our DFT code", "energy_above_hull_meV_per_atom": 30, "magnetic_order": "antiferromagnetic"}, "notes_on_the_results": {"notes": ["Part of Y 4d lies far down, among the s bands, which pull its lower mark down to −8.6 eV, so that isn't given as a value.", "Within 1.5 eV of the Fermi level the density of states, per eV and atom and averaged over about 0.1 eV, is highest (0.95) at −1.15 eV. It stays above half of that from −1.28 to −0.98 eV. Within 1.5 eV of the Fermi level it is lowest (0.098) at +0.10 eV.", "The remaining notes are on the crystal's structure and ground state.", "The ground state's bands, in r²SCAN, touch or overlap only slightly, and that functional can close a real gap."]}, "run_times": {"this_property": ["Our DFT code, r²SCAN single point with density of states (20 atoms, 144 k-points, 700-point k-mesh for the density of states, spin-polarised): 4.5 min on 16 vCPUs (AMD EPYC)."]}}